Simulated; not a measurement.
{"formula": "Pb2YbSbO6", "space_group": "C2/m", "property": "effective masses", "method": {"name": "r²SCAN without spin–orbit coupling or phonons, as the bare bands' conductivity masses, averaged over each edge's carriers at 300 K", "program": "The DFT code and BoltzTraP2 26.3.1"}, "notes": ["A carrier's mass is the harmonic mean over directions.", "The distance to the next band is the least at one k-point, among the states within 0.1 eV of the edge.", "A density-of-states mass is that of one band with both spins which would hold as many carriers.", "Spin–orbit coupling on its heavy atoms can change the masses markedly.", "The moments are held in their order, which a real crystal may have lost at 300 K. Another order, even of nearly the same energy, can halve or double a heavy mass.", "Coordinates of k are in the reciprocal axes of the conventional cell.", "The remaining notes are on the crystal's structure and ground state.", "r²SCAN binds trivalent Yb too weakly, by about 0.6 eV for each Yb atom beyond its usual error, and divalent YbCl₂ by 0.4, in our tests against measurement. It also puts Yb's filled 4f levels too high, which narrows the gap of a compound of divalent Yb or closes it.", "Beside the open 4f shell of trivalent Ce, Eu or Yb, the gap in r²SCAN usually opens at the 4f levels, and was 4 to 8 times too narrow in our tests on five oxides.", "With spin–orbit coupling a gap in r²SCAN is usually too narrow, so it needn't be nearer the real one than the gap without.", "r²SCAN can choose the wrong magnetic order, or give one to a crystal that really has none."], "caution": "Some of these results are doubtful; see the notes after them.", "structure": {"cell": {"a": 9.981, "b": 5.833, "c": 5.9, "beta": 124.92}, "sites": [["Pb", "4i", 0.2461, 0, 0.7254], ["Yb", "2a", 0, 0, 0], ["Sb", "2d", 0, 0.5, 0.5], ["O", "4i", 0.2645, 0, 0.1955], ["O", "8j", 0.0451, 0.2597, 0.3107]], "relaxed_in": "r²SCAN", "starting_structure": "a guess, made by putting other elements into another crystal's structure, and relaxing or resizing it with learned potentials"}, "values": {"electron_mass_mₑ": 18, "electron_masses_by_direction_mₑ": {"at 14° from [10−1]": 10, "at 20° from [101]": 29, "along b": 29}, "electron_density_of_states_mass_mₑ": 11, "effective_density_of_conduction_states_at_300_K_per_cm3": 8.8e+20, "conduction_bottom_at": "near k = (0.83, 0, −0.61)", "distance_to_the_next_conduction_band_of_its_spin_eV": 1.94, "distance_to_the_conduction_bottom_of_the_other_spin_eV": 1.98, "hole_mass_mₑ": 3.4, "hole_masses_by_direction_mₑ": {"at 16° from the normal to the ab plane": 2.3, "at 16° from a": 4.0, "along b": 5.0}, "hole_density_of_states_mass_mₑ": 7.4, "effective_density_of_valence_states_at_300_K_per_cm3": 5.1e+20, "valence_top_at": "near k = (0.18, 0.18, 0.2)", "distance_to_the_next_valence_band_of_its_spin_eV": 0.03, "distance_to_the_valence_top_of_the_other_spin_eV": 0.04}, "ground_state": {"method": "r²SCAN", "program": "dft", "energy_above_hull_meV_per_atom": 19, "magnetic_order": "ferromagnetic", "kind_of_order_is_decided_in_this_method": false}, "notes_on_the_results": {"notes": ["HSE06 puts the conduction bottom at zone-boundary point k = (1, 0, 0), so the electrons' masses may differ from these.", "HSE06 puts the valence top at zone-boundary point k = (0.5, 0.5, −0.5), so the holes' masses may differ from these.", "The gap of these bands, 0.80 eV, is well under HSE06's, 3.41, so their edges may be other states than the real ones, or have other shapes.", "The remaining notes are on the crystal's structure and ground state.", "Another structure of this formula, one built by analogy with a form of Pb₂TmSbO₆, in space group C2/c, lies 6 meV per atom below the crystal.", "The magnetic order is undecided, since the lowest states are too close to rank with confidence.", "The gap depends on the order: in r²SCAN and on the same k-points, another state, with opposed spins and no net moment, has a gap that is 0.06 eV wider."], "on_the_method": {"known_error": "We have no test on magnets or on bands as narrow as its electrons' and holes', whose masses depend strongly on the functional, and whose real carriers often hop as small polarons."}}, "run_times": {"this_property": ["r²SCAN single point with band energies, 6 runs (10 atoms, 300 k-points, spin-polarised): from 15 s (bands at 100 k-points) to 26 s (bands at 269 k-points) on 16 vCPUs, summing to 2.1 min.", "BoltzTraP2, band interpolation and Boltzmann transport (10 atoms, 7 bands, 632 irreducible k-points): 10 s on 4 vCPUs (Intel Xeon).", "Together these used 34 vCPU-minutes."]}}